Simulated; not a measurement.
{"formula": "Rb", "space_group": "Im-3m", "property": "relaxed structure and ground state", "method": {"name": "r²SCAN", "program": "dft", "in_general": "The crystal is relaxed with density functional theory in a plane-wave PAW code, using r²SCAN, a meta-GGA functional, with spin. DFT starts from a learned potential's guess (PET-MAD or PET-OMat) where that lies near the starting structure, and from the starting structure too where the guess goes far. A few collinear magnetic orders are tried wherever a moment survives, and the relaxation keeps the starting symmetry unless such an order lowers it. All this is at 0 K, for perfectly ordered crystals, without zero-point energy, spin–orbit coupling, a Hubbard U or long-range dispersion forces."}, "structure": {"cell": {"a": 5.747}, "sites": [["Rb", "2a", 0, 0, 0]], "relaxed_in": "r²SCAN", "starting_structure": "a measured one from the Crystallography Open Database", "before_relaxation": {"space_group": "Im-3m", "cell": {"a": 5.609}, "sites": [["Rb", "2a", 0, 0, 0]]}}, "values": {"volume_Å3_per_atom": 94.9, "density_g_per_cm3": 1.5, "formation_energy_eV_per_atom": 0.001, "cohesive_energy_eV_per_atom": 0.75, "band_gap_eV": 0.0, "magnetic_order": "none"}, "measured": ["Measured at 77 K: a = 5.609 Å (Kelly and Pearson, Canadian Journal of Physics, 1955; COD 9012877). The relaxed volume is 7.6% larger."], "notes_on_the_results": {"notes": ["Relaxed Rb: space group Im-3m, 1 atom in the primitive cell, 94.90 Å³ per atom, 1.50 g/cm³", "Neighbours: Rb has 8 Rb at 4.98 Å [cube].", "Formation energy: 0.001 eV per atom, from bcc Rb (space group Im-3m).", "Magnetism: no moments survive from a start with parallel spins. The first, coarse run had moments, which died in the relaxation.", "Band gap (r²SCAN): none, so it is a metal. The density of states at the Fermi level, averaged over about 0.1 eV, is 0.84 per eV per atom."]}, "run_times": {"this_calculation": ["r²SCAN single point (1 atom, 5×5×5 k-mesh, spin-polarised): 3 s on 4 vCPUs (Intel Xeon).", "r²SCAN relaxation, 3 runs (1 atom): from 6 s (2,048 k-points, 2 steps) to 19 s (10×10×10 k-mesh, spin-polarised, 4 steps) on 4 vCPUs (Intel Xeon), summing to 40 s.", "r²SCAN single point with band energies (1 atom, 8×8×8 k-mesh, bands at 96 k-points): 3 s on 4 vCPUs (AMD EPYC).", "Together these used 3.1 vCPU-minutes."]}}